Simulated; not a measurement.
{"formula": "MgInGa", "space_group": "P-62m", "property": "relaxed structure and formation energy", "method": {"name": "r²SCAN", "program": "dft", "known_error": "On alloys and other crystals with few anions or none in our tests, it missed measured formation enthalpies by 0.05 eV per atom and volumes by 1.5% on average. Its competing phases and elements may have used any of our builds. Put on one zero, their energies agreed within 0.13 meV per atom in nine of ten, but about one magnetic run in fifty ended in another state."}, "notes": ["A learned potential took the relaxation's first steps, and DFT finished it. No distortion of lower symmetry was looked for, except any that an order of spins or orbitals brings, so the crystal may be unstable against one.", "The hull is built from a list of measured and predicted phases of these elements, in the same method. Most of those were relaxed by a learned potential and then loosely by DFT, which in a few left the potential's cell as it was.", "The states at the Fermi level are averaged over about 0.1 eV.", "A label such as Ga1 counts that element's sites, in the structure's order.", "The formation energy is relative to hcp Mg, tetragonal In and α-Ga."], "values": {"formation_energy_eV_per_atom": -0.075, "energy_above_hull_meV_per_atom": 69, "cohesive_energy_eV_per_atom": 2.39, "band_gap_eV": 0.0, "states_at_fermi_level_per_eV_per_atom": 0.34, "unenhanced_sommerfeld_coefficient_mJ_per_K2_per_mol_of_atoms": 0.8, "density_g_per_cm3": 5.4, "volume_Å3_per_atom": 21.41, "magnetic_order": "none", "dimensions_of_bonding": 3, "is_polar": false, "nearest_neighbours_Å": {"Mg–Ga": 2.77, "In–Ga": 2.9}, "neighbours": {"Mg": "4 Ga (2 at 2.77 and 2 at 2.80 Å), 6 In at 3.28 Å and 2 Mg at 3.30 Å [distorted cuboctahedron]", "In": "5 Ga (1 at 2.90 and 4 at 3.06 Å) and 6 Mg at 3.28 Å", "Ga1": "6 Mg at 2.80 Å and 3 In at 2.90 Å", "Ga2": "3 Mg at 2.77 Å and 6 In at 3.06 Å"}, "shortest_distances_of_other_pairs_Å": {"In–In": 3.92}, "lowest_mixture_of_other_formulas": [{"formula": "Mg2In5", "space_group": "P4/mbm", "share_of_atoms": 0.467, "formation_energy_eV_per_atom": -0.096, "structure_is_by_analogy": true}, {"formula": "MgGa2", "space_group": "P6_3/mmc", "share_of_atoms": 0.4, "formation_energy_eV_per_atom": -0.149, "structure_is_from": "the Materials Project"}, {"formula": "MgGa", "space_group": "Cmcm", "share_of_atoms": 0.133, "formation_energy_eV_per_atom": -0.173, "structure_is_by_analogy": true}], "energy_above_that_mixture_meV_per_atom": 52}, "structure": {"cell": {"a": 7.362, "c": 4.105}, "sites": [["Mg", "3f", 0.2589, 0, 0], ["In", "3g", 0.6057, 0, 0.5], ["Ga", "1b", 0, 0, 0.5], ["Ga", "2c", "1/3", "2/3", 0]], "relaxed_in": "r²SCAN", "before_relaxation": {"source": "a calculated one from the Alexandria database", "space_group": "P-62m", "cell": {"a": 7.538, "c": 4.051}, "sites": [["Mg", "3f", 0.2613, 0, 0], ["In", "3g", 0.6052, 0, 0.5], ["Ga", "1b", 0, 0, 0.5], ["Ga", "2c", "1/3", "2/3", 0]]}}, "notes_on_the_results": {"notes": ["The crystal lies 69 meV per atom above another structure of this formula, one from Alexandria in space group F-43m. That structure has a formation energy of −0.144 eV per atom and 22.6 Å³ per atom, and is listed with 3 atoms in its primitive cell. On its own mesh of k-points, that structure's gap is zero in r²SCAN.", "No moments survive from a start with parallel spins."]}, "run_times": {"relaxation_and_ground_state": ["The learned potential PET-MAD, first guess at the structure, which DFT may not use (9 atoms): 9 s on 4 vCPUs (Intel Xeon).", "r²SCAN single point, 4 runs (9 atoms): from 11 s (225 k-points, light settings) to 22 s (54 k-points, spin-polarised) on 4 vCPUs (Intel Xeon), summing to 70 s.", "r²SCAN relaxation (9 atoms, 225 k-points, 4 steps): 26 s on 4 vCPUs (Intel Xeon).", "r²SCAN relaxation (9 atoms, 588 k-points, 4 steps): 21 s on 16 vCPUs (Intel Xeon).", "r²SCAN single point with band energies (9 atoms, 270 k-points, bands at 120 k-points): 19 s on 16 vCPUs (Intel Xeon).", "Together these used 18 vCPU-minutes."]}}